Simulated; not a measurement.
{"formula": "Ag2SeO4", "space_group": "Fddd", "property": "Seebeck coefficient against doping and temperature", "of": {"carriers": "holes"}, "method": {"name": "Boltzmann equation at a constant relaxation time, on HSE06's bands with spin–orbit coupling, as our own script fitted them to its levels and r²SCAN's", "program": "The DFT code and BoltzTraP2 26.3.1", "known_error": "In our tests on 16 doped crystals with gaps under 1 eV in r²SCAN, it missed 66 measured coefficients by 20 μV/K in the median, and nine in ten by under 70."}, "notes": ["BoltzTraP2 interpolated the bands from 174 k-points that symmetry leaves distinct, and misses further points near the edges by about 2 meV.", "Each mass is that of one parabolic band with as many holes and the same conductivity or Seebeck coefficient.", "The values without an axis are for grains of all orientations side by side.", "While one sign of carrier conducts, the coefficient depends on how the relaxation time changes with energy, and not on its length. The second set of values has scattering in proportion to the density of states, which in doped crystals missed measurements by more, nearly always falling short, and sometimes had the wrong sign.", "Doping only moves the Fermi level in the static crystal's bands, which is crude at 10²¹ per cm³. Phonon drag and polarons are left out, and whether the crystal can be so doped or so heated isn't calculated.", "The remaining notes are on the crystal's structure and ground state.", "r²SCAN puts Cu's and Ag's filled d levels too high, so such a compound's gap is typically 0.8 to 1.5 eV too narrow, and can close."], "caution": "Some of these results are doubtful; see the notes after them.", "structure": {"origin_choice": 2, "cell": {"a": 5.818, "b": 11.063, "c": 12.824}, "sites": [["Ag", "16f", 0.125, 0.427, 0.125], ["Se", "8a", 0.125, 0.125, 0.125], ["O", "32h", 0.0347, 0.2856, 0.4492]], "relaxed_in": "r²SCAN", "starting_structure": "a measured one from the Crystallography Open Database"}, "values": {"net_doping_per_cm3": [1e+18, 1e+19, 1e+20, 1e+21], "seebeck_coefficient_microvolt_per_K": {"300 K": [768, 570, 372, 176], "600 K": [818, 620, 421, 222], "900 K": [847, 648, 450, 251]}, "seebeck_coefficient_with_scattering_by_density_of_states_microvolt_per_K": {"300 K": [700, 502, 310, 149], "600 K": [801, 603, 406, 214], "900 K": [847, 649, 451, 256]}, "seebeck_coefficient_by_axis_microvolt_per_K": {"a": {"300 K": [759, 561, 363, 165], "600 K": [806, 607, 409, 209], "900 K": [836, 637, 439, 240]}, "b": {"300 K": [764, 566, 368, 170], "600 K": [821, 623, 424, 226], "900 K": [851, 653, 454, 256]}, "c": {"300 K": [778, 580, 383, 189], "600 K": [826, 628, 430, 230], "900 K": [853, 654, 456, 256]}}, "conductivity_over_relaxation_time_1e18_per_ohm_m_s": {"300 K": [0.0072, 0.072, 0.71, 6.6], "600 K": [0.0053, 0.053, 0.53, 5.0], "900 K": [0.0043, 0.043, 0.43, 4.1]}, "conductivity_over_relaxation_time_by_axis_1e18_per_ohm_m_s": {"a": {"300 K": [0.0082, 0.082, 0.81, 7.3], "600 K": [0.0056, 0.056, 0.55, 5.2], "900 K": [0.0043, 0.043, 0.43, 4.0]}, "b": {"300 K": [0.0049, 0.049, 0.49, 4.5], "600 K": [0.0036, 0.036, 0.36, 3.4], "900 K": [0.003, 0.03, 0.3, 2.9]}, "c": {"300 K": [0.0084, 0.084, 0.84, 7.9], "600 K": [0.0068, 0.068, 0.68, 6.5], "900 K": [0.0057, 0.057, 0.57, 5.5]}}, "fermi_level_below_the_valence_band_top_eV": {"300 K": [-0.17, -0.11, -0.05, 0.02], "600 K": [-0.39, -0.27, -0.15, -0.03], "900 K": [-0.63, -0.45, -0.27, -0.08]}, "conductivity_mass_in_electron_masses": {"300 K": [3.9, 3.9, 4.0, 4.3], "600 K": [5.3, 5.3, 5.3, 5.6], "900 K": [6.5, 6.5, 6.5, 6.8]}, "seebeck_mass_in_electron_masses": {"300 K": [8.4, 8.4, 8.3, 7.8], "600 K": [6.2, 6.2, 6.1, 5.8], "900 K": [5.1, 5.1, 5.1, 4.9]}, "highest_power_factor_over_relaxation_time_1e10_W_per_m_K2_s": {"300 K": 20, "600 K": 25, "900 K": 26}, "doping_at_that_power_factor_per_cm3": {"300 K": 9e+20, "600 K": 1e+21, "900 K": 1e+21}, "seebeck_coefficient_at_that_power_factor_microvolt_per_K": {"300 K": 182, "600 K": 222, "900 K": 251}, "gap_of_these_bands_eV": 2.16}, "ground_state": {"method": "r²SCAN", "program": "dft", "energy_above_hull_meV_per_atom": 0, "magnetic_order": "none"}, "notes_on_the_results": {"notes": ["The bands are r²SCAN's, corrected by a fit to HSE06's own levels at 38 k-points. Near the edges the fit misses a point that is left out of it by about 3 meV, on average.", "The bands have a gap of 2.16 eV, against a gap of 0.88 eV in r²SCAN with spin–orbit coupling.", "Within 0.3 eV of their top, the valence bands have maxima at a point near k = (0, 0, 0.83) (2 valleys), at a point near k = (0.56, 0.01, 0.32) (4 valleys, 0.02 eV lower), at a point near k = (0.24, 1, 1) (2 valleys, 0.12 eV lower), at a point near k = (0, 0.86, 1) (2 valleys, 0.27 eV lower) and further off at other points. Here k is in the reciprocal axes of the conventional cell. Valleys with a barrier of under 15 meV between them count as one.", "The highest power factor is sought among the dopings of 10¹⁷ to 10²¹ per cm³ that give the coefficient the carriers' own sign, and leave the Fermi level within 0.5 eV of the gap. At 600 and 900 K it is still rising at one of those limits.", "The remaining notes are on the crystal's structure and ground state.", "Its cell's b ends 6% longer than in the measured structure from which it began, which is beyond the usual error."]}, "run_times": {"this_property": ["r²SCAN+SOC single point with band energies, 7 runs (14 atoms, 96 k-points): from 14 s (bands at 5 k-points) to 31 s (bands at 60 k-points) on 16 vCPUs (AMD EPYC), summing to 2.5 min.", "Gaussian-process model of a hybrid's correction to the bands, 3 runs: 1 to 2 s each on 4 vCPUs (AMD EPYC), summing to 5 s.", "HSE06+SOC single point with band energies, 3 runs (14 atoms, 3×3×3 k-mesh, light settings): from 2.2 min (bands at 12 k-points) to 2.6 min (bands at 9 k-points) on 16 vCPUs (AMD EPYC), summing to 7.2 min.", "BoltzTraP2, band interpolation and Boltzmann transport (14 atoms, 10 bands, 174 irreducible k-points): 5 s on 4 vCPUs (AMD EPYC).", "BoltzTraP2, band interpolation and search for valleys (14 atoms, 10 bands, 174 irreducible k-points): 4 s on 4 vCPUs (AMD EPYC).", "Together these used 2.6 vCPU-hours."]}}